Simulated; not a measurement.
{"formula": "Ge", "space_group": "P6_3/mmc", "property": "Seebeck coefficient against doping and temperature", "of": {"carriers": "holes"}, "method": {"name": "Boltzmann equation at a constant relaxation time, on r²SCAN's bands with spin–orbit coupling", "program": "The DFT code and BoltzTraP2 26.3.1", "known_error": "In our tests on six undoped semimetals at 300 K, it had the wrong sign in four, and missed the measured coefficients by 9 to 177 μV/K. In later tests with the DFT code on ScAs and WSi₂, whose bands overlap by over 1 eV, it had the right signs, and missed their small coefficients by up to 7 μV/K. In our tests on 18 doped crystals with gaps under 1 eV in r²SCAN, it missed 76 measured coefficients by 24 μV/K in the median, and nine in ten by under 100."}, "notes": ["BoltzTraP2 interpolated the bands from 159 k-points that symmetry leaves distinct, and misses further points near the edges by about 3 meV.", "The undoped values hang on the gap, and the coefficient above all on the assumption that electrons and holes have the same relaxation time.", "Each mass is that of one parabolic band with as many holes and the same conductivity or Seebeck coefficient. Those are of the holes alone, and count the undoped crystal's own among them.", "The values without an axis are for grains of all orientations side by side.", "While one sign of carrier conducts, the coefficient depends on how the relaxation time changes with energy, and not on its length. The second set of values has scattering in proportion to the density of states, which in doped crystals missed measurements by more, nearly always falling short, and sometimes had the wrong sign.", "Doping only moves the Fermi level in the static crystal's bands, which is crude at 10²¹ per cm³. Phonon drag and polarons are left out, and whether the crystal can be so doped or so heated isn't calculated."], "caution": "Some of these results are doubtful; see the notes after them.", "values": {"net_doping_per_cm3": [1e+18, 1e+19, 1e+20, 1e+21], "seebeck_coefficient_microvolt_per_K": {"300 K": [-32, 120, 67, null], "600 K": [-99, 17, 120, null], "900 K": [-136, -87, 136, null]}, "seebeck_coefficient_with_scattering_by_density_of_states_microvolt_per_K": {"300 K": [-59, -11, 34, null], "600 K": [-98, -79, 46, null], "900 K": [-84, -80, 20, null]}, "seebeck_coefficient_by_axis_microvolt_per_K": {"a": {"300 K": [-52, 106, 67, null], "600 K": [-108, -6, 117, null], "900 K": [-129, -87, 130, null]}, "c": {"300 K": [169, 181, 70, null], "600 K": [-28, 134, 129, null], "900 K": [-162, -86, 155, null]}}, "conductivity_over_relaxation_time_1e18_per_ohm_m_s": {"300 K": [0.52, 0.92, 6.7, null], "600 K": [1.8, 1.7, 6.6, null], "900 K": [4.1, 3.8, 6.9, null]}, "conductivity_over_relaxation_time_by_axis_1e18_per_ohm_m_s": {"a": {"300 K": [0.71, 1.1, 7.3, null], "600 K": [2.4, 2.1, 7.3, null], "900 K": [5.0, 4.6, 7.6, null]}, "c": {"300 K": [0.14, 0.52, 5.3, null], "600 K": [0.65, 0.83, 5.3, null], "900 K": [2.5, 2.4, 5.5, null]}}, "undoped_seebeck_coefficient_microvolt_per_K": {"300 K": -78, "600 K": -110, "900 K": -141}, "undoped_seebeck_coefficient_with_scattering_by_density_of_states_microvolt_per_K": {"300 K": -72, "600 K": -98, "900 K": -84}, "undoped_seebeck_coefficient_by_axis_microvolt_per_K": {"a": {"300 K": -94, "600 K": -117, "900 K": -134}, "c": {"300 K": 122, "600 K": -54, "900 K": -170}}, "undoped_conductivity_over_relaxation_time_1e18_per_ohm_m_s": {"300 K": 0.56, "600 K": 1.8, "900 K": 4.2}, "undoped_conductivity_over_relaxation_time_by_axis_1e18_per_ohm_m_s": {"a": {"300 K": 0.78, "600 K": 2.4, "900 K": 5.0}, "c": {"300 K": 0.12, "600 K": 0.65, "900 K": 2.6}}, "undoped_carriers_of_each_sign_per_cm3": {"300 K": 1.5e+18, "600 K": 6.3e+18, "900 K": 1.7e+19}, "fermi_level_below_the_valence_band_top_eV": {"300 K": [0.01, 0.07, 0.22, null], "600 K": [-0.01, 0.03, 0.2, null], "900 K": [-0.01, 0.01, 0.17, null]}, "conductivity_mass_in_electron_masses": {"300 K": [0.23, 0.32, 0.42, null], "600 K": [0.36, 0.38, 0.43, null], "900 K": [0.41, 0.41, 0.44, null]}, "seebeck_mass_in_electron_masses": {"300 K": [0.19, 0.27, 0.5, null], "600 K": [0.35, 0.38, 0.5, null], "900 K": [0.46, 0.47, 0.53, null]}, "highest_power_factor_over_relaxation_time_1e10_W_per_m_K2_s": {"300 K": 3.0, "600 K": 11, "900 K": 24}, "doping_at_that_power_factor_per_cm3": {"300 K": 1e+20, "600 K": 6e+20, "900 K": 6e+20}, "seebeck_coefficient_at_that_power_factor_microvolt_per_K": {"300 K": 67, "600 K": 57, "900 K": 82}, "with_a_coefficient_of_at_least_100_microvolt_per_K": {"highest_power_factor_over_relaxation_time_1e10_W_per_m_K2_s": {"300 K": 2.6, "600 K": 10, "900 K": 22}, "doping_at_that_power_factor_per_cm3": {"300 K": 4e+19, "600 K": 2e+20, "900 K": 4e+20}, "seebeck_coefficient_at_that_power_factor_microvolt_per_K": {"300 K": 101, "600 K": 100, "900 K": 101}}, "gap_of_these_bands_eV": 0.0}, "structure": {"cell": {"a": 3.996, "c": 6.603}, "sites": [["Ge", "4f", "1/3", "2/3", 0.063]], "relaxed_in": "r²SCAN", "starting_structure": "a calculated one from the Materials Project"}, "ground_state": {"method": "r²SCAN", "program": "dft", "energy_above_hull_meV_per_atom": 16, "magnetic_order": "none"}, "notes_on_the_results": {"notes": ["The undoped crystal's own electrons and holes change the coefficient by 10 μV/K or more up to 10¹⁹ per cm³ at 300 K, up to 10¹⁹ at 600 K and up to 10²⁰ at 900 K, and the second set's often at heavier doping and lower temperature too. Those values, of which some even have their sign reversed, hang on the gap, and on giving electrons and holes the same relaxation time. r²SCAN can close a real gap. HSE06 gives these bands a gap of 0.29 eV.", "The bands have next to no gap or overlap, against a gap of 0.10 eV without spin–orbit coupling. A narrow gap or an overlap can change much with the method, and these results with it.", "Within 0.3 eV of their top, the valence bands have maxima at Γ (one valley) and at Γ (one valley, 0.13 eV lower).", "A null Seebeck coefficient at one doping is where the Fermi level would lie over 0.5 eV beyond the gap, which wasn't calculated.", "The highest power factor is sought among the dopings of 10¹⁷ to 10²¹ per cm³ that give the coefficient the carriers' own sign, and leave the Fermi level within 0.5 eV of the gap. At 600 and 900 K it is still rising at one of those limits. At 300, 600 and 900 K its coefficient is under 100 μV/K in size, so the carriers' own conduction of heat would leave a poor thermoelectric.", "The remaining notes are on the crystal's structure and ground state.", "Another structure of this formula, a measured one (COD 9011999) in space group Fd-3m, lies 15 meV per atom below the crystal.", "In r²SCAN, a gap as narrow as this crystal's is often half the real one, or less."]}, "run_times": {"this_property": ["r²SCAN+SOC single point with band energies, 2 runs (4 atoms, 847 k-points): 7 s (bands at 56 k-points) and 8 s (bands at 101 k-points) on 16 vCPUs (AMD EPYC).", "r²SCAN+SOC single point with band energies, 2 runs (4 atoms, 847 k-points, bands at 15 k-points): 12 to 13 s each on 4 vCPUs (AMD EPYC).", "BoltzTraP2, band interpolation and Boltzmann transport (4 atoms, 5 bands, 159 irreducible k-points): 17 s on 4 vCPUs (AMD EPYC).", "BoltzTraP2, band interpolation and search for valleys (4 atoms, 5 bands, 159 irreducible k-points): 15 s on 4 vCPUs (AMD EPYC).", "Together these used 7.8 vCPU-minutes."]}}